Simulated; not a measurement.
{"property": "adsorption energy", "adsorbate": "F2", "adsorbate_name": "fluorine", "adsorbate_formula": "F2", "surface": "bare MgO(100)", "series": ["Adsorption of fluorinating gases on bare MgO(100), changing the gas", "Adsorption of F2 on bare oxides, changing the oxide"], "definition": "The energy of the slab with one adsorbate, less those of the relaxed clean slab and the free adsorbate, so that a negative one means binding. It has no zero-point, thermal or spin–orbit term.", "method": "Plane-wave PAW DFT, with a dipole correction and Gaussian smearing of 0.01 eV, extrapolated to none. r²SCAN+rVV10 relaxed the slabs at a cutoff of 570 eV with the Γ point. rev-vdW-DF2, RPBE-D3, HSE06-D3 and ωB97M-V are self-consistent single points on those structures, at 510 eV (570 for ωB97M-V). D3 is the dftd3 library's, with zero damping for RPBE and Becke–Johnson damping for HSE06. The free adsorbate is in a box, at Γ. The DFT code's cutoffs are the middle of a smooth edge, and its single points have its search for lower electronic states. The slab's runs have no spin, and that with the adsorbate was tested for a magnetic state.", "slab": "The slab was cut from the bulk crystal, with 3 planes, of which the lowest is held. Its back is bare and relaxed. Its cell has 48 Mg and 48 O, and one adsorbate on one side, which is 0.71 per nm².", "search": "The learned potential PET-MAD with D3 proposed poses from 80 starts and 24 further moves, and a second search proposed other sites for a product. DFT took a few steps in 7 trials, and went on to relax 3. The search was for the whole molecule, and didn't look for its reactions, whose products may lie much lower. Starts were put in contact, so a barrier may lie between the gas and a structure here.", "known_errors": "Against 25 measured energies of small molecules on bare MgO, TiO₂ and ZnO, r²SCAN+rVV10 passed our check. It missed them by 0.12 eV on average (20% of their mean), always binding too strongly, and changes between like cases by 0.08 eV (23%). The other methods' errors in the energies were 9% in rev-vdW-DF2, 17% in RPBE-D3, 24% in HSE06-D3 and 19% in ωB97M-V. None of those adsorbates split or took the slab's atoms, so this case counts as unchecked. In 76 adsorptions of molecules on silicon and, less often, its oxide and nitride, mostly weak ones, the mean differences from our values corrected to CCSD(T) were 8% (0.05 eV) for r²SCAN+rVV10, 10% for rev-vdW-DF2, 12% for ωB97M-V, 15% for RPBE-D3 and 17% for HSE06-D3. In 70 random cases, two searches that were at least as thorough as this one differed by over 0.05 eV in five (by up to 1.2 eV, or about 50%), and in a sixth only one of them found a minimum with the molecule whole. So a lower structure is missed in a few per cent or more. In 25 cases, 1.3 to 2 times the area moved the energy by 0.02 eV on average (1%), and 0.19 at most. In 27 cases on nine crystalline faces, a slab half as thick again moved it by 0.01 eV on average (1%) and 0.08 at most, but on rutile TiO₂(110) the thickness moved it by up to 0.3 eV (12%).", "outcome": "No start stayed whole when DFT relaxed it, even one that began with no bond to the surface, so there is no value for the whole adsorbate. The rest is for the lowest product of those starts or of the same at other sites, which needn't be the lowest that there is.", "energy_of_that_product_eV": {"r²SCAN+rVV10": -4.34, "rev-vdW-DF2": -4.04, "RPBE-D3": -3.82, "HSE06-D3": -4.17, "ωB97M-V": -4.24}, "agreement": "The 5 functionals agree on the sign. They span 0.52 eV, or 12% of r²SCAN+rVV10's value.", "in_r²SCAN+rVV10": {"geometry": {"about": "A bond here is a distance within 0.4 Å of the sum of two covalent radii, or 0.3 Å with H.", "binding": "It is split into 2 × F (bonded to the surface's Mg). Within the adsorbate 1 F–F bond opened. Within the slab 5 Mg–O bonds opened and 1 O–O bond formed.", "bonds_to_the_surface": {"adsorbate F to surface Mg (which had bonds to 5 O)": {"ang": [1.97, 2.01, 2.01, 2.16, 2.27], "bond_index_ICOBI": [0.13, 0.09, 0.12, 0.07, 0.05]}, "adsorbate F to surface Mg (which had bonds to 6 O)": {"ang": [1.98], "bond_index_ICOBI": [0.09]}}, "height_of_its_lowest_F_over_the_outermost_Mg_and_O_ang": -0.26, "largest_move_in_the_slab_but_for_H_ang": {"O": 2.42}, "shortest_distance_to_its_periodic_images_ang": 10.56}, "rVV10's_term_within_the_whole_eV": -0.1, "bader_charges_e": {"net_on_the_adsorbate's_atoms": -1.85, "at_its_closest_bonds_before_and_after": {"surface Mg (which had bonds to 6 O)": [1.74, 1.74], "adsorbate F": [0.0, -0.91], "surface Mg (which had bonds to 5 O)": [1.74, 1.76]}}, "dipole_of_the_free_adsorbate_debye": 0.0, "shift_of_the_vacuum_level_on_adsorption_eV": 0.55, "other_relaxed_structures": [{"binding": "It is split into 2 × F (bonded to the surface's Mg). Within the adsorbate 1 F–F bond opened. Within the slab 3 Mg–O bonds opened.", "moment_muB": 2.0, "energy_from_the_same_zero_eV": -2.34}], "structure": {"about": "In Å, from the slab's nearest atom, with z along the outward normal.", "cell_ang": [[11.866, 0.0, 0.0], [0.0, 11.866, 0.0], [0.0, 0.0, 21.0]], "adsorbate": ["F 0.24 1.21 1.53", "F 1.73 1.40 -0.42"], "nearest_atoms_of_the_slab": ["Mg 0.00 0.00 0.00", "Mg 1.54 1.52 -2.38", "Mg 3.12 -0.05 -0.27", "Mg -0.16 2.80 0.37", "Mg 3.15 3.01 -0.18", "O -1.53 1.51 -0.28", "O 1.57 3.71 0.84", "O 3.06 0.03 -2.33", "O 3.04 3.01 -2.28", "O 4.52 1.50 -0.19", "O 1.58 -1.42 -0.18", "O 0.09 0.04 -2.29", "O 0.11 3.00 -2.32", "O 1.61 4.75 -0.24", "Mg 4.53 1.52 -2.32", "Mg 1.55 -1.43 -2.30", "O -1.42 -1.46 -0.18", "Mg 1.54 4.46 -2.33", "Mg -1.38 1.53 -2.30", "Mg -2.92 0.03 -0.25"]}}, "orbital_levels_from_the_vacuum_eV": {"about": "A thin slab's edges differ from a thick crystal's, and may be those of either face. An empty level within 1.2 eV of the vacuum is left out.", "r²SCAN+rVV10": {"clean_slab_over_the_whole_zone": {"highest_filled": -5.45, "lowest_empty": -1.36}, "free_adsorbate": {"highest_filled": -9.88, "lowest_empty": -5.14}, "with_the_adsorbate_on_the_mesh": {"highest_filled": -5.68, "lowest_empty": -1.82, "shares_of_those_on_the_adsorbate": [0.02, 0.01]}}, "HSE06": {"clean_slab_over_the_whole_zone": {"highest_filled": -6.1, "lowest_empty": -1.22}, "free_adsorbate": {"highest_filled": -11.32, "lowest_empty": -4.13}, "with_the_adsorbate_on_the_mesh": {"highest_filled": -6.55, "lowest_empty": -1.7, "shares_of_those_on_the_adsorbate": [0.02, 0.01]}}}, "runs_below": "They are those on the slab with its adsorbate, and any that ran out of memory. The references' had like inputs, and are left out with their warnings. The first steps were stopped after six on purpose, which the DFT code can call a failure.", "run_times": ["search for poses with the learned potential PET-MAD-S 1.6.0 and D3 (98 atoms): 551 s on 16 vCPUs (AMD EPYC).", "r²SCAN+rVV10 first steps from several poses in the DFT code, 2 runs (98 atoms): 113 to 122 s each on 8 vCPUs (AMD EPYC).", "r²SCAN+rVV10 relaxation, 3 runs (98 atoms): 134 to 542 s each on 8 vCPUs (AMD EPYC, Intel Xeon).", "relaxations with a learned potential, and not DFT (98 atoms): 33 s on one shared H100.", "r²SCAN+rVV10 single point, 3 runs (98 atoms): 141 to 247 s each on 8 vCPUs (AMD EPYC, Intel Xeon).", "rev-vdW-DF2 and RPBE single points (98 atoms): 22 s on 8 vCPUs (AMD EPYC).", "HSE06 single point (98 atoms): 212 s on 8 vCPUs (AMD EPYC).", "ωB97M-V single point (98 atoms): 615 s on 8 vCPUs (AMD EPYC)."]}